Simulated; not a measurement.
{"formula": "Ta5VW2", "space_group": "I4/mmm", "property": "orbital make-up of the electronic states", "method": {"name": "r²SCAN, with Löwdin's projections of the states", "program": "our DFT code", "known_error": "In our tests on 61 crystals, our DFT code and VASP agreed within 0.05 eV on a centre and 1 point on a share nine times in ten, but another choice of orbitals often changes a share by 10 to 60% of itself, and typically moves a centre by 0.1 eV, or by 0.3 for an early metal's d and 0.7 for a metal's p."}, "notes": ["Our DFT code projects the states on free atoms' orbitals, made orthogonal by Löwdin's method, and our own script averages over energy, so counts and shares are approximate.", "A shell's centre is the mean energy of the middle 80% of its filled states, over all its element's atoms, and its marks are the means around their 10% and 90% points. Its count includes its share of the bonds, so a formally empty shell has one too.", "Energies are from the Fermi level, and states are counted down to −17 eV. A shell may have gaps between its marks, so its centre is a mean and needn't be a level. Weight in a distant band can pull a mark far out, and the centre too.", "Densities of states are of both spins, and are converged to about 5%, except beside narrow peaks and in dips. Those at the Fermi level are averaged over about 0.1 eV, so beside a steep edge they take in its tail.", "The rest of the states lies in shells that aren't named, such as most elements' outer s, or in no orbital, as between the atoms. Most metals' empty p shells aren't projected on, so their neighbours' counts and shares take in part of that weight.", "These states are calculated without spin–orbit coupling, which would split Ta 5d and W 5d.", "The remaining notes are on the crystal's structure and ground state.", "r²SCAN can give a metal moments that are too large, or that the real one lacks, and can choose the wrong order."], "caution": "The crystal's structure or ground state is in some doubt; see the notes after the results.", "structure": {"cell": {"a": 4.578, "c": 12.977}, "sites": [["Ta", "2a", 0, 0, 0], ["Ta", "8g", 0, 0.5, 0.1274], ["V", "2b", 0, 0, 0.5], ["W", "4e", 0, 0, 0.2498]], "relaxed_in": "r²SCAN", "starting_structure": "a calculated one from the Alexandria database"}, "values": {"filled_shells": {"Ta 5d": {"electrons_per_atom": 4.0, "centre_eV": -1.93, "lower_mark_eV": -4.0, "upper_mark_eV": -0.4}, "V 3d": {"electrons_per_atom": 3.8, "centre_eV": -1.33, "lower_mark_eV": -3.2, "upper_mark_eV": -0.3}, "W 5d": {"electrons_per_atom": 5.0, "centre_eV": -2.09, "lower_mark_eV": -4.1, "upper_mark_eV": -0.5}}, "states_at_the_fermi_level_per_eV_per_atom": 0.97, "mean_states_per_eV_per_atom_in_ranges_from_the_fermi_level": {"−1.5 to 0 eV": 1.34, "−0.3 to 0 eV": 1.07, "0 to 0.3 eV": 0.86, "0 to 1.5 eV": 0.52}, "shares_at_the_fermi_level_percent": {"Ta 5d": 49, "W 5d": 23, "V 3d": 14, "the rest": 15}, "states_at_the_fermi_level_per_eV_per_atom_of_its_element": {"Ta 5d": 0.76, "V 3d": 1.07, "W 5d": 0.88}}, "ground_state": {"method": "r²SCAN", "program": "our DFT code", "energy_above_hull_meV_per_atom": 62, "magnetic_order": "antiferromagnetic"}, "notes_on_the_results": {"notes": ["Within 1.5 eV of the Fermi level the density of states, per eV and atom and averaged over about 0.1 eV, is highest (1.62) at −0.65 eV. It stays above half of that from −2.18 to +0.23 eV, which reaches beyond those 1.5 eV. Within 1.5 eV of the Fermi level it is lowest (0.37) at +1.15 eV.", "The remaining notes are on the crystal's structure and ground state.", "In its magnetic order, a distortion strains the crystal by up to 0.4%, which is averaged out in the structure that is given."]}, "run_times": {"this_property": ["Our DFT code, r²SCAN single point with density of states (16 atoms, 256 k-points, 1,800-point k-mesh for the density of states, spin-polarised): 10 min on 16 vCPUs (AMD EPYC)."]}}